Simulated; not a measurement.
{"formula": "Mg2SiO4", "space_group": "Pnma", "property": "relaxed structure and ground state", "method": {"name": "MS2", "program": "VASP 6.6.1", "in_general": "The crystal is relaxed with density functional theory in VASP, a plane-wave PAW code, using MS2, a meta-GGA functional, with spin. DFT starts from a learned potential's guess (PET-MAD or PET-OMat) where that lies near the starting structure, and from the starting structure too where the guess goes far. A few collinear magnetic orders are tried wherever a moment survives, and the relaxation keeps the starting symmetry unless such an order lowers it. All this is at 0 K, for perfectly ordered crystals, without zero-point energy, spin–orbit coupling, a Hubbard U or long-range dispersion forces. VASP gives the energies, forces and stresses, and our own optimiser moves the atoms and the cell, with the stress corrected for the finite cutoff. In our tests, runs on one structure settled in states up to 0.17 eV per atom apart, and volumes were up to 8% too small."}, "structure": {"cell": {"a": 10.168, "b": 5.963, "c": 4.746}, "sites": [["Mg", "4a", 0, 0, 0], ["Mg", "4c", 0.2234, 0.25, 0.4915], ["Si", "4c", 0.4064, 0.25, 0.9262], ["O", "4c", 0.054, 0.25, 0.7224], ["O", "4c", 0.4083, 0.25, 0.2669], ["O", "8d", 0.1632, 0.5324, 0.2759]], "relaxed_in": "MS2", "starting_structure": "a measured one from the Crystallography Open Database", "before_relaxation": {"space_group": "Pnma", "cell": {"a": 10.201, "b": 5.983, "c": 4.755}, "sites": [["Mg", "4a", 0, 0, 0], ["Mg", "4c", 0.2227, 0.25, 0.4915], ["Si", "4c", 0.406, 0.25, 0.9264], ["O", "4c", 0.0531, 0.25, 0.7211], ["O", "4c", 0.4084, 0.25, 0.2653], ["O", "8d", 0.1627, 0.5332, 0.2778]]}}, "values": {"volume_Å3_per_atom": 10.28, "density_g_per_cm3": 3.25, "formation_energy_eV_per_atom": -2.903, "band_gap_eV": 5.28, "least_direct_gap_eV": 5.28, "magnetic_order": "none"}, "measured": ["Measured at an unlisted temperature: a = 10.201 Å, b = 5.983 Å and c = 4.755 Å (Yamazaki and Toraya, Journal of Applied Crystallography, 1999; COD 9014297). The relaxed volume is 0.8% smaller. In the measured cell, the relaxed fractional coordinates put every atom within 0.02 Å of its measured place."], "notes_on_the_results": {"notes": ["Relaxed Mg₂SiO₄: space group Pnma, 28 atoms in the primitive cell, 10.28 Å³ per atom, 3.25 g/cm³", "Neighbours: Mg1 has 6 O (2 at 2.06, 2 at 2.08 and 2 at 2.12 Å) [MgO₆ octahedron, angles 75 to 105°]. Mg2 has 6 O at 2.04 to 2.20 Å [MgO₆ octahedron, angles 72 to 109°]. Si has 4 O (1 at 1.62, 2 at 1.64 and 1 at 1.66 Å) [SiO₄ tetrahedron, angles 102 to 116°]. O1 has 1 Si at 1.66 Å and 3 Mg (1 at 2.04 and 2 at 2.06 Å). O2 has 1 Si at 1.62 Å and 3 Mg (2 at 2.08 and 1 at 2.16 Å). O3 has 1 Si at 1.64 Å and 3 Mg (1 at 2.06, 1 at 2.12 and 1 at 2.20 Å). The shortest Mg–Si distance is 2.69 Å, Mg–Mg 2.98 Å and Si–Si 3.61 Å.", "Formation energy: −2.903 eV per atom, from hcp Mg (space group P6_3/mmc), Si (space group Fd-3m) and O₂ molecules.", "Magnetism: no moments survive from a start with parallel spins.", "Band gap (MS2): 5.28 eV, direct, at Γ."]}, "run_times": {"this_calculation": ["VASP, MS2 single point (28 atoms, 16 k-points, spin-polarised, light settings): 6.2 min on 4 vCPUs (Intel Xeon).", "VASP, MS2 single point (28 atoms, 105 k-points): 5.4 min on 16 vCPUs (AMD EPYC).", "The learned potential PET-OMat, finite-difference Hessian to precondition DFT's relaxation (28 atoms): 10 s on 4 vCPUs (AMD EPYC).", "VASP, MS2 relaxation (28 atoms, 16 k-points, 3 steps): 2.5 min on 16 vCPUs (Intel Xeon).", "VASP, MS2 single point with band energies (28 atoms, 36 k-points, bands at 76 k-points): 8.4 min on 16 vCPUs (AMD EPYC).", "Together these used 4.8 vCPU-hours."]}}